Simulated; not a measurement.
{"formula": "Ba3SiO", "space_group": "Pnma", "property": "Seebeck coefficient against doping and temperature", "of": {"carriers": "electrons"}, "method": {"name": "Boltzmann equation at a constant relaxation time, on HSE06's bands with spin–orbit coupling, as our own script fitted them to its levels and r²SCAN's", "program": "The DFT code and BoltzTraP2 26.3.1", "known_error": "In our tests on 16 doped crystals with gaps under 1 eV in r²SCAN, it missed 66 measured coefficients by 20 μV/K in the median, and nine in ten by under 70."}, "notes": ["BoltzTraP2 interpolated the bands from 187 k-points that symmetry leaves distinct, and misses further points near the edges by about 2 meV.", "The undoped values hang on the gap, and the coefficient above all on the assumption that electrons and holes have the same relaxation time. At 300 K they hold only for a perfect crystal, since a real one's defects can outnumber so few carriers. At 300 K the coefficient can be tens of μV/K off, since the sums count no state over 18 kT from the Fermi level.", "Each mass is that of one parabolic band with as many electrons and the same conductivity or Seebeck coefficient. Those are of the electrons alone, and count the undoped crystal's own among them.", "The values without an axis are for grains of all orientations side by side.", "While one sign of carrier conducts, the coefficient depends on how the relaxation time changes with energy, and not on its length. The second set of values has scattering in proportion to the density of states, which in doped crystals missed measurements by more, nearly always falling short, and sometimes had the wrong sign.", "Doping only moves the Fermi level in the static crystal's bands, which is crude at 10²¹ per cm³. Phonon drag and polarons are left out, and whether the crystal can be so doped or so heated isn't calculated."], "caution": "The crystal's structure or ground state is in some doubt; see the notes after the results.", "structure": {"cell": {"a": 7.574, "b": 10.689, "c": 7.505}, "sites": [["Ba", "4c", 0.0147, 0.25, 0.0726], ["Ba", "8d", 0.2161, 0.0378, 0.7153], ["Si", "4c", 0.4698, 0.25, 0.9904], ["O", "4a", 0, 0, 0]], "relaxed_in": "r²SCAN+rVV10", "starting_structure": "a calculated one from the Materials Project"}, "values": {"net_doping_per_cm3": [1e+18, 1e+19, 1e+20, 1e+21], "seebeck_coefficient_microvolt_per_K": {"300 K": [-381, -196, -75, -33], "600 K": [-469, -305, -151, -60], "900 K": [-134, -334, -211, -86]}, "seebeck_coefficient_with_scattering_by_density_of_states_microvolt_per_K": {"300 K": [-315, -136, -17, -14], "600 K": [-406, -220, -61, -18], "900 K": [-311, -270, -108, -23]}, "seebeck_coefficient_by_axis_microvolt_per_K": {"a": {"300 K": [-387, -202, -85, -34], "600 K": [-486, -322, -169, -69], "900 K": [-168, -359, -232, -101]}, "b": {"300 K": [-378, -191, -60, -31], "600 K": [-461, -285, -124, -45], "900 K": [-201, -318, -178, -61]}, "c": {"300 K": [-382, -200, -100, -34], "600 K": [-465, -337, -187, -65], "900 K": [15, -331, -244, -91]}}, "conductivity_over_relaxation_time_1e18_per_ohm_m_s": {"300 K": [0.07, 0.67, 5.2, 36], "600 K": [0.06, 0.56, 4.8, 34], "900 K": [0.23, 0.53, 4.3, 32]}, "conductivity_over_relaxation_time_by_axis_1e18_per_ohm_m_s": {"a": {"300 K": [0.056, 0.54, 4.7, 41], "600 K": [0.052, 0.49, 4.6, 40], "900 K": [0.22, 0.51, 4.4, 39]}, "b": {"300 K": [0.12, 1.1, 8.1, 35], "600 K": [0.096, 0.89, 6.8, 33], "900 K": [0.3, 0.74, 5.6, 29]}, "c": {"300 K": [0.032, 0.3, 2.7, 31], "600 K": [0.032, 0.29, 2.9, 30], "900 K": [0.18, 0.34, 3.0, 28]}}, "undoped_seebeck_coefficient_microvolt_per_K": {"300 K": -292, "600 K": -102, "900 K": -60}, "undoped_seebeck_coefficient_with_scattering_by_density_of_states_microvolt_per_K": {"300 K": -877, "600 K": -454, "900 K": -302}, "undoped_seebeck_coefficient_by_axis_microvolt_per_K": {"a": {"300 K": -348, "600 K": -128, "900 K": -93}, "b": {"300 K": -559, "600 K": -246, "900 K": -143}, "c": {"300 K": 304, "600 K": 184, "900 K": 102}}, "undoped_conductivity_over_relaxation_time_1e18_per_ohm_m_s": {"300 K": 1.6e-05, "600 K": 0.017, "900 K": 0.22}, "undoped_conductivity_over_relaxation_time_by_axis_1e18_per_ohm_m_s": {"a": {"300 K": 1.3e-05, "600 K": 0.014, "900 K": 0.2}, "b": {"300 K": 2.4e-05, "600 K": 0.023, "900 K": 0.27}, "c": {"300 K": 1.2e-05, "600 K": 0.013, "900 K": 0.18}}, "undoped_carriers_of_each_sign_per_cm3": {"300 K": 150000000000000.0, "600 K": 1.8e+17, "900 K": 2.8e+18}, "fermi_level_above_the_conduction_band_bottom_eV": {"300 K": [-0.05, 0.02, 0.15, 0.42], "600 K": [-0.16, -0.04, 0.12, 0.41], "900 K": [-0.22, -0.12, 0.08, 0.39]}, "conductivity_mass_in_electron_masses": {"300 K": [0.4, 0.42, 0.55, 0.79], "600 K": [0.49, 0.51, 0.59, 0.82], "900 K": [0.59, 0.59, 0.65, 0.88]}, "seebeck_mass_in_electron_masses": {"300 K": [0.42, 0.43, 0.56, 1.1], "600 K": [0.52, 0.53, 0.66, 1.0], "900 K": [0.66, 0.67, 0.76, 1.0]}, "highest_power_factor_over_relaxation_time_1e10_W_per_m_K2_s": {"300 K": 4.6, "600 K": 15, "900 K": 27}, "doping_at_that_power_factor_per_cm3": {"300 K": 6e+20, "600 K": 5e+20, "900 K": 5e+20}, "seebeck_coefficient_at_that_power_factor_microvolt_per_K": {"300 K": -46, "600 K": -89, "900 K": -121}, "with_a_coefficient_of_at_least_100_microvolt_per_K": {"highest_power_factor_over_relaxation_time_1e10_W_per_m_K2_s": {"300 K": 2.8, "600 K": 15}, "doping_at_that_power_factor_per_cm3": {"300 K": 3e+19, "600 K": 4e+20}, "seebeck_coefficient_at_that_power_factor_microvolt_per_K": {"300 K": -127, "600 K": -100}}, "gap_of_these_bands_eV": 0.6}, "ground_state": {"method": "r²SCAN+rVV10", "program": "dft", "energy_above_hull_meV_per_atom": 0, "magnetic_order": "none"}, "notes_on_the_results": {"notes": ["The bands are r²SCAN's, corrected by a fit to HSE06's own levels at 47 k-points. Near the edges the fit misses a point that is left out of it by about 14 meV, on average.", "The bands have a gap of 0.60 eV, against a gap of 0.43 eV in r²SCAN with spin–orbit coupling.", "Within 0.3 eV of their bottom, the conduction bands have minima at Γ (one valley) and at Γ (one valley, 0.18 eV higher). Near the valence band's top the fit misses one of HSE06's own levels by 43 meV.", "The undoped crystal's own electrons and holes change the coefficient by 10 μV/K or more up to 10¹⁸ per cm³ at 600 K and up to 10¹⁹ at 900 K, and the second set's often at heavier doping and lower temperature too. Those values hang on the gap, and on giving electrons and holes the same relaxation time.", "The highest power factor is sought among the dopings of 10¹⁷ to 10²¹ per cm³ that give the coefficient the carriers' own sign, and leave the Fermi level within 0.5 eV of the gap. At 300 and 600 K its coefficient is under 100 μV/K in size, so the carriers' own conduction of heat would leave a poor thermoelectric.", "The remaining notes are on the crystal's structure and ground state.", "In r²SCAN+rVV10, a gap as narrow as this crystal's is often half the real one, or less."]}, "run_times": {"this_property": ["r²SCAN single point, 2 runs (20 atoms): 16 s (3×3×3 k-mesh) and 29 s (72 k-points) on 4 vCPUs (AMD EPYC).", "r²SCAN single point with band energies (20 atoms, 36 k-points, bands at 72 k-points): 24 s on 16 vCPUs (AMD EPYC).", "r²SCAN single point with band energies, 2 runs (20 atoms, 36 k-points): 28 s (bands at 4 k-points) and 31 s (bands at 7 k-points) on 4 vCPUs (AMD EPYC).", "r²SCAN+SOC single point with band energies, 7 runs (20 atoms, 36 k-points): from 23 s (bands at 5 k-points) to 97 s (bands at 66 k-points) on 16 vCPUs (AMD EPYC), summing to 6.5 min.", "Gaussian-process model of a hybrid's correction to the bands, 4 runs: 3 to 4 s each on 4 vCPUs (AMD EPYC), summing to 13 s.", "HSE06+SOC single point with band energies, 4 runs (20 atoms, 8 k-points, light settings): from 3.1 min to 4.9 min (both of those: bands at 12 k-points) on 32 vCPUs (AMD EPYC), summing to 15 min.", "BoltzTraP2, band interpolation and Boltzmann transport (20 atoms, 20 bands, 187 irreducible k-points): 10 s on 4 vCPUs (AMD EPYC).", "BoltzTraP2, band interpolation and search for valleys (20 atoms, 20 bands, 187 irreducible k-points): 6 s on 4 vCPUs (AMD EPYC).", "Together these used 10 vCPU-hours."]}}